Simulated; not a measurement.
{"formula": "Y2Ir4SnGe3", "space_group": "P-4m2", "property": "optical response and colour of a metal", "method": {"name": "r²SCAN", "program": "dft", "known_error": "In our tests on 21 metals, its reflectance near 633 nm missed the measured one by 4 percentage points in the median, but by 19 to 28 in copper, TiN and AuAl₂, and in an earlier test by 38 in VN."}, "notes": ["The spectrum is that of independent particles, without local fields or spin–orbit coupling. The free electrons' damping isn't calculated, but taken as 0.1 eV. The transitions between bands are smeared by 0.1 eV, and their lifetimes, which would smooth peaks and dips, are left out.", "A reflectance is a flat surface's at normal incidence, and the colour is that of its mirror reflection in daylight. They and ε are means over polarisations. The film is free-standing and has that mean ε, and the sunlight is AM1.5G. The sphere is far smaller than the wavelength, and a value for a range is a mean over photon energy.", "The lowest plasmon is taken as the first energy at which ε₁ rises through zero with an ε₂ under 2, or under 5 if that zero is sharp. The strongest peak of energy loss can lie far higher. Over 8 eV ε₁ often grazes zero, so the plasmon can be many eV wide, and another zero could have counted. Its energy hasn't been tested against measurement."], "structure": {"cell": {"a": 4.188, "c": 10.516}, "sites": [["Y", "2g", 0, 0.5, 0.2402], ["Ir", "1a", 0, 0, 0], ["Ir", "1b", 0.5, 0.5, 0], ["Ir", "2g", 0, 0.5, 0.645], ["Sn", "1c", 0.5, 0.5, 0.5], ["Ge", "1d", 0, 0, 0.5], ["Ge", "2g", 0, 0.5, 0.8727]], "relaxed_in": "r²SCAN", "starting_structure": "a calculated one from the Alexandria database"}, "values": {"unscreened_plasma_energy_of_free_electrons_eV": 3.89, "least_unscreened_plasma_energy_over_polarisations_eV": 2.62, "polarisation_of_plasmon_and_onset": "across c", "lowest_plasmon_eV": 18.63, "interband_onset_eV": null, "reflectance_percent": {"450 nm": 42, "550 nm": 51, "633 nm": 52, "650 nm": 52}, "permittivity_at_633_nm": {"ε1": 1.2, "ε2": 19}, "interband_ε2": {"0.5 eV": 31, "0.75 eV": 45, "1 eV": 36, "1.25 eV": 25, "1.5 eV": 19, "2 eV": 18, "3 eV": 12, "5 eV": 8.6}, "colour_CIELAB": {"L*": 76, "a*": 0, "b*": 8, "C*": 8}, "sunlight_absorbed_by_an_opaque_piece_percent": 45, "daylight_through_a_10_nm_film_percent": 28, "width_of_hyperbolic_range_eV": 0.07, "absorption_of_a_small_sphere_in_water_um2_per_um3": {"400 to 700 nm": 17, "700 to 1350 nm": 5.8}, "mean_interband_ε2_from_800_to_2500_nm": 32}, "ground_state": {"method": "r²SCAN", "program": "dft", "energy_above_hull_meV_per_atom": 80, "magnetic_order": "none"}, "notes_on_the_results": {"notes": ["The free electrons' plasma energy is 3.89 eV (4.4 across c and 2.6 along c). The plasmon is given for light polarised across c, where the crystal conducts best. That polarisation's ε₁ first rises through zero at 1.13 eV, but with an ε₂ of 16 that is too damped to count as a plasmon. The lowest zero that is sharp, or has little loss, is the plasmon at 18.63 eV.", "Up to 8 eV, the mean ε₂ of the transitions between bands has a local peak of 45 at 0.8 eV. For light polarised across c, the ε₂ of the transitions between bands is already over 1 at 0.3 eV, the lowest energy that is looked at, so no onset is given. A clear window, in which it stays under 1 just above the plasmon, is looked for only where the plasmon lies under 5 eV.", "At 633 nm, by axis, ε is 3.9 + 20i across c and −4.1 + 16i along c. Depending on the polarisation, it reflects 51% across c and 56% along c, a contrast of 5 points.", "The absorption of a small sphere of it in water has no strong, clear peak between 0.5 and 5 eV, but rises to 45 μm² per μm³ by 5 eV. The sphere's plasmon needs ε₁ near −3.5 and a small ε₂.", "From 0.51 eV to 0.58 eV the crystal is hyperbolic: ε₁ is negative for one polarisation and positive for another, and in both larger in size than ε₂. The loss matters least at 0.56 eV, where ε is −44 + 33i across c and 62 + 56i along c. Its lower end is set by the positive ε₁, and just beyond it ε is 46 + 47i along c. Its upper end is set by the positive ε₁, and just beyond it ε is 65 + 66i along c."]}, "run_times": {"this_property": ["r²SCAN single point with independent-particle optics (10 atoms, 324 k-points, 162-point k-mesh for the optics, 161 bands, k·p interpolation between the k-points): 1.8 min on 4 vCPUs (AMD EPYC)."]}}